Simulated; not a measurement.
{"formula": "KCe2CuS4", "space_group": "Cmcm", "property": "relaxed structure and formation energy", "method": {"name": "r²SCAN", "program": "dft", "known_error": "On compounds other than oxides and halides in our tests, it missed measured formation enthalpies by 0.06 eV per atom and volumes by 1.6% on average. Its competing phases and elements may have used any of our builds. Put on one zero, their energies agreed within 0.13 meV per atom in nine of ten, but about one magnetic run in fifty ended in another state."}, "notes": ["A learned potential took the relaxation's first steps, and DFT finished it. No distortion of lower symmetry was looked for, except any that an order of spins or orbitals brings, so the crystal may be unstable against one.", "The hull is built from a list of measured and predicted phases of these elements, in the same method. Most of those were relaxed by a learned potential and then loosely by DFT, which in a few left the potential's cell as it was.", "In our tests the cohesive energies of 22 transition metals missed by 0.4 eV per atom on average, and a compound carries its elements' errors in proportion.", "A label such as S1 counts that element's sites, in the structure's order.", "The formation energy is relative to bcc K, fcc Ce, fcc Cu and orthorhombic S₈.", "Our list of phases has no other structure of this formula, so none was compared.", "r²SCAN leaves the 4f electron of trivalent Ce at the Fermi level, which can make an insulator a metal. A partly filled 4f shell has several states in r²SCAN, and a calculation can end in one that is up to 0.1 eV per atom above the lowest.", "Its gap is called direct or indirect in the zone of the magnetic cell, which is twice as large as the crystal's primitive cell and folds its bands.", "Beside the open 4f shell of trivalent Ce, Eu or Yb, the gap in r²SCAN usually opens at the 4f levels, and was 4 to 8 times too narrow in our tests on five oxides.", "r²SCAN can choose the wrong magnetic order, or give one to a crystal that really has none.", "The moment on Ce is the spin alone, without the orbital moment, which opposes the spin and is usually larger."], "caution": "Some of these results are doubtful; see the notes after them.", "structure": {"cell": {"a": 4.109, "b": 14.002, "c": 14.037}, "sites": [["K", "4c", 0, 0.1056, 0.25], ["Ce", "8f", 0, 0.3654, 0.0612], ["Cu", "4c", 0, 0.8357, 0.25], ["S", "4a", 0, 0, 0], ["S", "4c", 0, 0.4263, 0.25], ["S", "8f", 0, 0.2622, 0.6158]], "relaxed_in": "r²SCAN", "before_relaxation": {"source": "a calculated one, made by putting other elements into a structure from the Materials Project or the Crystallography Open Database and relaxing it with the learned potential PET-OMat", "space_group": "Cmcm", "cell": {"a": 4.083, "b": 13.944, "c": 14.051}, "sites": [["K", "4c", 0, 0.1068, 0.25], ["Ce", "8f", 0, 0.3677, 0.0601], ["Cu", "4c", 0, 0.8352, 0.25], ["S", "4a", 0, 0, 0], ["S", "4c", 0, 0.4263, 0.25], ["S", "8f", 0, 0.2613, 0.6139]]}}, "values": {"formation_energy_eV_per_atom": -1.911, "energy_above_hull_meV_per_atom": 0, "cohesive_energy_eV_per_atom": 4.97, "band_gap_eV": 0.33, "gap_is_direct": false, "least_direct_gap_eV": 0.37, "density_g_per_cm3": 4.2, "volume_Å3_per_atom": 25.24, "magnetic_order": "antiferromagnetic", "kind_of_order_is_decided_in_this_method": false, "net_moment_μB_per_formula_unit": 0.0, "dimensions_of_bonding": 3, "is_polar": false, "nearest_neighbours_Å": {"Cu–S": 2.33, "Ce–S": 2.78, "K–S": 3.24}, "neighbours": {"K": "8 S (2 at 3.24, 4 at 3.35 and 2 at 3.81 Å) and 3 Cu (1 at 3.78 and 2 at 3.82 Å) [1 more S at 4.49 Å]", "Ce": "6 S at 2.78 to 2.92 Å and 2 Cu at 3.38 Å [CeS₆ octahedron, angles 85 to 95°]", "Cu": "4 S (2 at 2.33 and 2 at 2.41 Å) and 4 Ce at 3.38 Å [CuS₄ tetrahedron, angles 108 to 117°]", "S1": "4 Ce at 2.92 Å and 2 K at 3.81 Å", "S2": "2 Cu at 2.41 Å (117° apart), 2 Ce at 2.78 Å and 2 K at 3.24 Å", "S3": "1 Cu at 2.33 Å, 3 Ce (2 at 2.83 and 1 at 2.87 Å) and 2 K at 3.35 Å"}, "lowest_mixture_of_other_formulas": [{"formula": "KCeS2", "space_group": "R-3m", "share_of_atoms": 0.5, "formation_energy_eV_per_atom": -2.158, "structure_is_from": "the Materials Project"}, {"formula": "CeCuS2", "space_group": "Pnma", "share_of_atoms": 0.5, "formation_energy_eV_per_atom": -1.645, "structure_is_from": "Alexandria"}], "energy_above_that_mixture_meV_per_atom": -9}, "notes_on_the_results": {"notes": ["The lowest orders that were compared lie within 1 meV per magnetic atom of each other, so in this method the crystal would order only below about 10 K, if at all, unless other pairs of spins couple more strongly.", "Through its 6 S, Ce shares edges with 5 Ce and 2 Cu, and corners with 3 Ce (Ce–S–Ce 144 to 180°) and 1 Cu. Through its 4 S, Cu shares edges with 4 Ce, and corners with 2 Ce and 2 Cu (Cu–S–Cu 117°). That count leaves out K.", "The CeCuS₂ in the mixture lies 8 meV per atom below a measured form, which is in space group P2_1/c (COD 7222562).", "The relaxed crystal is itself among the listed phases, one built by analogy with a form of KNd₂CuS₄.", "The magnetic order is undecided, since the lowest states are too close to rank with confidence.", "The gap depends on the order: in r²SCAN and on the same k-points, another state, with a net moment of 2.0 μB per formula unit, has a gap that is 0.12 eV narrower."]}, "run_times": {"relaxation_and_ground_state": ["The learned potential PET-MAD, first guess at the structure, which DFT may not use (16 atoms): 18 s on 4 vCPUs (AMD EPYC).", "r²SCAN single point, 3 runs (16 atoms): from 18 s (48 k-points, light settings) to 48 s (48 k-points, spin-polarised, light settings) on 4 vCPUs (Intel Xeon), summing to 1.9 min.", "r²SCAN single point, 7 runs (spin-polarised): from 16 s (16 atoms, 48 k-points, light settings) to 1.8 min (32 atoms, 48 k-points) on 16 vCPUs (Intel Xeon), summing to 5.8 min.", "r²SCAN relaxation (16 atoms, 96 k-points, spin-polarised, 6 steps): 50 s on 16 vCPUs (Intel Xeon).", "r²SCAN single point, 6 runs (spin-polarised): from 65 s (32 atoms, 24 k-points, light settings) to 4.9 min (16 atoms, 48 k-points, light settings) on 16 vCPUs (Intel Xeon), summing to 13 min.", "r²SCAN single point, 2 runs (16 atoms, 48 k-points, spin-polarised, light settings): 2.2 to 3.4 min each on 4 vCPUs (Intel Xeon).", "r²SCAN single point with band energies, 3 runs (32 atoms, 48 k-points, spin-polarised): from 96 s (bands at 8 k-points) to 2.1 min (bands at 84 k-points) on 16 vCPUs (Intel Xeon), summing to 5.5 min.", "Together these used 7.3 vCPU-hours."]}}